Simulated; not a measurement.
{"fragment": "Rh(EtCp)(chd)", "formula": "RhC13H17", "covered_by": "(EtCp)*, 2 in the cell, or 1.1 a nm²", "abbreviations": {"EtCp": "ethylcyclopentadienyl, C7H9", "chd": "1,3-cyclohexadiene, C6H8"}, "face": "Rh(211)", "about": "Part of a network of reactions for the thermal atomic layer deposition of Rh on itself. The slab was cut from the crystal at rev-vdW-DF2's lattice (a = 3.811 Å), and is 8.4 Å thick, with its lowest 50% of atoms held. It has (111) terraces three atoms wide, between (100) steps. In rev-vdW-DF2's tests of this slab with Cl, CO and an adatom, a finer k-mesh than the energies' moved an energy of adsorption by up to 0.02 eV (1.3%), a wider cell (where the site was the same) by 0.006 eV (0.4%), and more held layers by 0.03 eV (1.7%), where the percentages are of those energies' mean size. The clean slab has no moment in rev-vdW-DF2, but r²SCAN+rVV10 has a magnetic state that is 2 meV an atom lower, which isn't used.", "method": "Plane-wave PAW DFT in our DFT code. rev-vdW-DF2 made the structures and vibrations, from starts that learned potentials proposed, and r²SCAN+rVV10, optB88-vdW and RPBE are single points on those structures. optB88-vdW is close kin to rev-vdW-DF2, so their agreement shows little. RPBE has no dispersion, so it binds large fragments too weakly, to the slab and to each other. A star marks what is adsorbed. Energies are electronic, with no zero-point energy unless they say so. PET-MAD ran with D3 dispersion. The slab is Rh120, with its lowest 60 atoms held, in a cell of 1.78 nm² by 27.5 Å, with a dipole correction. Its k-mesh is 2×2 shifted for structures and 2×2 shifted for energies, which are extrapolated from a Gaussian smearing of 0.2 eV. Each energy had a search for lower electronic states. rev-vdW-DF2's also tested for a magnet, and the other methods have spin only where it found one. In a bond or a structure the slab's atoms are marked (s) and the layer's (l), and z is from the slab's highest atom under the layer alone. Atoms count as bonded within 1.22 times the sum of their covalent radii plus 0.1 Å, and hollows of different stacking aren't told apart. Wavenumbers are with the slab held still, so by the reduced mass the stretch of a bond to one of its atoms is too low, by up to about half where that atom is much the lighter. The layer is held still too, so the stretch of a heavy atom's bond to one of its light atoms can be several times too low. The layer's copies are spectators, and whatever the equation names is added to them. Every structure has that same count, which stay whole on the slab but are arranged anew, and its energy is taken against the layer alone, as its own search arranged it, which needn't be the lowest way. What is added can squeeze the spectators into the rest of a small cell, which can cost more than on a wide face at this coverage. Only a metal atom that is added, bare or in a complex, may bond to spectators, and not if one of its ligands is their like. Any other bond to one counts as another species, and so as another step. Whether such a layer would form, or last at a process's temperature, isn't tested here.", "the_layer_alone_in_rev-vdW-DF2": {"copies_by_their_bonds": {"C to 1 Rh (×5)": 2}}, "known_errors": ["Against 9 binding energies of H, O and small molecules on Ru, Rh and Ir, derived from measurements, the mean absolute error was 0.33 eV (29% of the mean size) in rev-vdW-DF2, 0.49 (43%) in r²SCAN+rVV10, 0.33 (29%) in optB88-vdW and 0.29 (25%) in RPBE. In rev-vdW-DF2, all of them were too strong. RPBE's error is mostly that of NH₃ and two alkanes, which it binds too weakly or not at all. In rev-vdW-DF2, 7 differences between them of over 0.2 eV (0.61 on average) were 25% off, and 100% had the right sign. So rev-vdW-DF2 missed our pass mark (0.2 eV and 25%, with differences under 50% off and 85% right in sign). Trends between faces are barely tested. No measured case had a halogen, a precursor or a large ligand, or was on Mo or a compound.", "In all 26 whole reactions that were checked against tabulated enthalpies (of metal halides, carbonyls and RuO₄), all four methods put the way from the gaseous precursor to the film too far uphill, by a mean 1.6 to 1.9 eV a molecule (47% to 57% of the mean size). Their spread doesn't show this error, and how it's shared among the steps is unknown.", "That check is of clean faces. Among spectators only two values were checked, water's binding among O on Ru and CO's barrier to burning among O on Rh (with 0.44 of a layer, against the measured 0.5), and the mean absolute error was 0.18 eV (20% of the mean size) in rev-vdW-DF2, 0.33 (37%) in r²SCAN+rVV10, 0.18 (21%) in optB88-vdW and 0.27 (30%) in RPBE. These are too few for a pass.", "A lower arrangement may exist. A fragment that is no step's reactant has seldom had such a start.", "Of 161 random states and tops on covered faces, a search twice as long from another seed found one lower by over 0.1 eV for 29 (18%), by 1.12 eV at most, and only a higher one for 25. It found one for 1 of the 2 that had none.", "In 14 random cases with no spin in the narrower cells, VASP's r²SCAN+rVV10 gave the saddles' heights over their two ends within 0.008 eV of this program's on average (1.0% of their mean size), and 0.04 eV at worst."], "search": "The learned potential PET-MAD relaxed 56 starts, and then 32 changes to the lowest. The starts brought the free molecule down onto the layer or into a hole in it, or took its poses from the clean face, so a lower form may lie behind a barrier. Some were set aside, as it broke up (1 start). Another learned potential relaxed the lowest again. DFT relaxed 3 of the proposed structures.", "reaction": "Rh(EtCp)(chd)(g) → Rh(EtCp)(chd)*", "its_energy_eV": {"covered": {"rev-vdW-DF2": -3.24, "r²SCAN+rVV10": -3.82, "optB88-vdW": -3.22, "RPBE": 0.16, "range": "3.98 eV, 152% of their mean size (0.60 eV without RPBE)", "signs": "differ, but only by RPBE's"}, "clean": {"rev-vdW-DF2": -3.63, "r²SCAN+rVV10": -4.24, "optB88-vdW": -3.56, "RPBE": -0.45}}, "rise_from_the_clean_face_eV": {"rev-vdW-DF2": 0.39, "r²SCAN+rVV10": 0.41, "optB88-vdW": 0.34, "RPBE": 0.61, "range": "0.27 eV, 62% of their mean size (0.07 eV without RPBE)", "signs": "agree"}, "entrance": "PET-MAD pressed the molecule through the layer onto the slab and lifted it off in several ways, and DFT relaxed only the highest point of the lowest one or two, with the height of its centre held and springs that keep its bonds from stretching far, which can raise it. A point whose layer then moved by over 0.8 Å is passed over, so the easiest way in may be lower. It lay 5.0 Å from the slab, and at -0.25 eV against the free molecule in rev-vdW-DF2. So no clear barrier over the gas was seen, but the potential may hide one further in. The layer moved by up to 0.3 Å in that relaxation, so a point further in may lie higher.", "in_rev-vdW-DF2": {"bonded": "Rh to 5 Rh; C to 1 Rh (×4); C to 2 Rh; H to 1 Rh", "bonded_on_the_clean_face": "Rh to 5 Rh; C to 1 Rh (×4); C to 2 Rh", "bonds_to_the_slab_Å": {"Rh1–Rh(s)": [2.68, 2.69, 2.69, 2.73, 2.8], "C9–Rh(s)": [2.15], "C10–Rh(s)": [2.15, 2.36], "H11–Rh(s)": [1.99], "C18–Rh(s)": [2.18], "C20–Rh(s)": [2.26], "C22–Rh(s)": [2.16]}, "own_bonds_Å": {"C2–C6": 1.52, "C6–C9": 1.51, "C9–C10": 1.47, "Rh1–C12": 2.33, "C10–C12": 1.48, "Rh1–C14": 2.12, "C12–C14": 1.43, "Rh1–C16": 2.39, "C9–C16": 1.47, "C14–C16": 1.44, "C18–C20": 1.44, "C20–C22": 1.45, "C22–C24": 1.53, "C24–C27": 1.54, "Rh1–C30": 2.22, "C18–C30": 1.47, "C27–C30": 1.53}, "bader_charge_e": -0.3, "bader_charges_e": {"Rh1": 0.22, "C2": 0.03, "C6": 0.06, "C9": -0.06, "C10": -0.16, "C12": -0.07, "C14": -0.08, "C16": -0.09, "C18": -0.08, "C20": -0.12, "C22": -0.1, "C24": 0.04, "C27": 0.01, "C30": -0.08}, "work_function_eV": {"the_layer_alone": 4.28, "with_it": 3.82}, "wavenumbers_cm-1": "66 81 91 102 108 118 140 145 162 175 190 202 214 217 231 253 280 294 334 389 406 412 489 515 529 537 577 652 669 739 759 766 774 787 792 818 850 852 862 866 877 895 916 962 974 981 996 1013 1031 1037 1041 1044 1077 1096 1106 1159 1170 1181 1219 1241 1250 1274 1296 1300 1301 1311 1344 1353 1358 1362 1367 1378 1406 1416 1424 1435 2551 2584 2845 2858 2861 2873 2900 2913 2940 2945 2952 2974 2981 3010 3095 3113 3136", "to_the_nearest_spectators_Å": ["H23–H(l) 1.97", "H19–H(l) 2.31"], "structure_Å": "Rh1 0.00 0.00 0.87; C2 -4.71 -0.44 2.77; H3 -5.72 -0.34 3.20; H4 -4.82 -0.86 1.76; H5 -4.16 -1.17 3.39; C6 -4.01 0.91 2.74; H7 -4.62 1.63 2.15; H8 -3.95 1.32 3.77; C9 -2.61 0.92 2.16; C10 -1.98 2.14 1.64; H11 -2.47 3.14 1.87; C12 -0.53 2.02 1.92; H13 0.17 2.83 1.75; C14 -0.31 0.89 2.77; H15 0.53 0.74 3.44; C16 -1.52 0.11 2.71; H17 -1.68 -0.81 3.28; C18 1.60 -2.50 1.29; H19 0.67 -3.06 1.14; C20 2.78 -3.31 1.37; H21 2.61 -4.40 1.27; C22 4.03 -2.83 1.94; H23 4.65 -3.61 2.41; C24 3.87 -1.61 2.84; H25 4.83 -1.08 2.96; H26 3.61 -2.00 3.85; C27 2.78 -0.61 2.41; H28 3.18 -0.01 1.54; H29 2.65 0.15 3.21; C30 1.45 -1.23 2.01; H31 0.80 -1.40 2.89; Rh(s) -0.27 1.28 -1.48; Rh(s) 0.24 -1.38 -1.42; Rh(s) 2.10 0.40 -0.74; Rh(s) -2.47 0.80 0.03; Rh(s) -1.93 -1.81 -0.03; Rh(s) -2.98 3.47 -0.03; Rh(s) 2.58 -2.28 -0.64; Rh(s) 5.05 -3.03 0.05; H(l) 4.04 -5.47 2.23; H(l) -0.53 -4.37 2.63"}, "doubts": ["Some of these results are doubtful; see the notes after them."], "notes_on_the_results": {"doubts": ["Rh(EtCp)(chd)* has a ring that lies on the surface, and holds its Rh by only one carbon, so it's well on the way to splitting.", "Rh(EtCp)(chd)* on the clean face has a ring that lies on the slab, and holds its Rh by only one carbon, so it's well on the way to splitting."]}, "run_times": ["a search for a fragment's layers with the learned potential PET-MAD (280 atoms): 9,642 s on 16 vCPUs (AMD EPYC).", "anneals by molecular dynamics, and relaxations with a learned potential, and not DFT (152 atoms): 129 s on one shared H100.", "relaxations with a learned potential, and not DFT, 2 runs (152 to 183 atoms): 2 to 3 s each on one shared H100.", "rev-vdW-DF2 relaxation of a slab in our DFT code, 7 runs (152 to 183 atoms): 391 to 1,560 s each on 16 vCPUs (AMD EPYC, Intel Xeon).", "rev-vdW-DF2 single point on a slab in our DFT code, with a search for lower electronic states, 7 runs (152 to 183 atoms): 90 to 1,671 s each on 16 vCPUs (AMD EPYC, Intel Xeon).", "a search for a fragment's poses with the learned potential PET-MAD (151 atoms): 2,870 s on 16 vCPUs (Intel Xeon).", "a search for a fragment's poses among spectators with the learned potential PET-MAD (183 atoms): 2,744 s on 16 vCPUs (AMD EPYC).", "r²SCAN+rVV10 single point on a slab in our DFT code, with a search for lower electronic states, 4 runs (152 to 183 atoms): 328 to 763 s each on 16 vCPUs (AMD EPYC, Intel Xeon).", "optB88-vdW single point on a slab in our DFT code, with a search for lower electronic states, 4 runs (152 to 183 atoms): 133 to 181 s each on 16 vCPUs (AMD EPYC, Intel Xeon).", "RPBE single point on a slab in our DFT code, with a search for lower electronic states, 4 runs (152 to 183 atoms): 104 to 254 s each on 16 vCPUs (AMD EPYC, Intel Xeon).", "rev-vdW-DF2 force constants of an adsorbate by finite differences in our DFT code, 6 runs (183 atoms): 2,047 to 6,038 s each on 16 vCPUs (AMD EPYC, Intel Xeon).", "rev-vdW-DF2 relaxation with a molecule's height held in our DFT code, with the learned potential PET-MAD choosing the steps, 2 runs (183 atoms): 629 to 1,718 s each on 16 vCPUs (AMD EPYC, Intel Xeon)."]}